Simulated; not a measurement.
{"title": "First ligand exchange, on amorphous InGaZnO₄ with 6.9 OH per nm²: AlMe₂(OiPr) monomer binds at O–H and loses Me as CH₄", "sort": "first ligand exchange", "process": "Steps of this sort occur in a precursor's half-cycle of atomic layer deposition. These molecules and this surface are one of many combinations that were calculated for comparison, and need not be a working process.", "equation": "O–H* + AlMe₂(OiPr) → O–AlMe(OiPr)* + CH₄", "notation": "A star marks what is bound to the surface. Me is methyl and OiPr is isopropoxo. AlMe₂(OiPr) arrives as a monomer. Such compounds can form dimers or chains, and the energies leave out what it takes to part those.", "surface": "amorphous InGaZnO₄ with 6.9 OH per nm²", "molecules": ["AlMe₂(OiPr), isopropoxodimethylaluminium (DMAI)", "CH₄, methane"], "series": [{"series": "on several surfaces: AlMe₂(OiPr) monomer binds at X–H and loses Me as CH₄", "what_changes": "the surface", "here": "amorphous InGaZnO₄ with 6.9 OH per nm²"}, {"series": "on amorphous InGaZnO₄ with 6.9 OH per nm²: a precursor of Al binds at O–H and loses Me as CH₄", "what_changes": "the rest of the precursor", "here": "AlMe₂(OiPr) monomer"}, {"series": "on amorphous InGaZnO₄ with 6.9 OH per nm²: AlMe₂(OiPr) monomer loses one Me after another, the first as it arrives from the gas", "what_changes": "the number of ligands already lost", "here": 0}], "method": {"slab": "The slab was cut from a glass that the learned potential PET-MAD-S 1.6 quenched from the melt, and that r²SCAN+rVV10 relaxed to zero stress. Its lower part is held, and carries three split water molecules. That potential placed the water, and annealed the slab, and r²SCAN+rVV10 then chose among several forms. This is one patch of 1.2 nm² of one glass, whose sites differ from each other and from other patches'. For this record DFT relaxed all but the 49 held atoms of the slab's 105 (Ga₁₂In₁₂Zn₁₂H₁₄O₅₅), in a periodic cell of 10.83 by 10.76 Å at 88° (1.16 nm²) that is 27.5 Å high. Any DFT that went into making the slab beforehand, as for its lattice constants, was done in our DFT code, another plane-wave PAW code.", "dft": "Plane-wave PAW DFT in VASP 6.6.1, with a cutoff of 500 eV, the Γ point alone, Gaussian smearing of 0.01 eV and a dipole correction. Each gas is one molecule in a box, at the same cutoff. The PAW datasets are VASP's Al, C_GW_new, Ga_d, H_GW, In_d, O_GW_new and Zn_GW, whose projectors are applied in real space on slabs. Structures were converged on r²SCAN+rVV10's own forces, to 0.03 eV/Å unless a doubt says otherwise, by our optimiser, in which a learned potential only chooses the next point. Each energy is then a single point from a fresh start, with its total moment held at a whole number. Where a closed shell on a slab had orbitals that polarise easily, or a narrow gap, a start with opposed moments was tried too, and a triplet if that won, if the gap was narrow or, in r²SCAN+rVV10, if one atom had filled and empty levels close together. A molecule with a small gap was tried at other total moments. Other methods began from r²SCAN+rVV10's moments, and on a slab kept an open shell's total. The lowest state is given, and that search can miss a lower one. The values in HSE06-D3(BJ), rev-vdW-DF2 and RPBE are such single points on r²SCAN+rVV10's structures, and not those methods' own minima or saddles. RPBE has no dispersion term, so can put a state that dispersion binds, as it does a large adsorbed molecule, far too high. Short launches in RPBE start each run, seed its spins, and print the charges of r²SCAN+rVV10's orbitals, which they then hold still. Their energies and forces, of which VASP can warn, aren't used.", "search": "Paths were searched with the potential PET-MAD (PET-MAD-S 1.6, learned from r²SCAN without spin), with D3(BJ) added. From 32 choices of reacting atoms it relaxed 214 poses with the bonds half made, tried to climb from 32 of them to saddles, and drove the bonds from 20 other starts, and found 43 paths, repeats included. The choices were of these sorts: at an OH bonded to one Ga, with that group's own hydrogen; at an OH bonded to two Zn, with that group's own hydrogen; at an OH bonded to one Ga and one In, with that group's own hydrogen; at an OH bonded to one Ga, with the proton of a neighbour, an OH bonded to one Ga; at an OH bonded to two Zn, with the proton of a neighbour, an OH bonded to one In and one Zn; at an OH bonded to one Ga, with the proton of a neighbour, an OH bonded to two Zn; at an OH bonded to one Ga and one In, with the proton of a neighbour, an OH bonded to one Ga and one In; at an OH bonded to one Ga and one In, with that group's own hydrogen, from a start that also touches an OH bonded to two Zn; and 3 more. A second learned potential made 192 further searches for saddles and relaxed 200 poses of the adsorbed gas. 6 of the lowest paths were then tried in DFT. The record gives one that runs downhill from the gas if there is one, and otherwise the lowest, preferring those without side reactions. Each saddle has a negative curvature in DFT, and was followed down on both sides. A lower path, or another reaction altogether, may exist. Any barrier between the gas and the path's start wasn't searched for in DFT.", "zero_point_terms": "They are harmonic, from the vibrations of 17 atoms at and around the reacting bonds, with all the others held. Each is for r²SCAN+rVV10's own states, and needn't suit a method whose value is between others. None is given for a value whose free molecule isn't wholly among those atoms. DFT's are from central differences of 0.03 Å, which soften the turning of an X–H, so that a free H₂'s or HF's reads up to about 200i cm⁻¹. "}, "known_errors": ["This sort of step missed our check against measurements. Against 4 measured apparent activation energies, of silanes with silica's OH and of water with Al–CH₃, with zero-point terms added, r²SCAN+rVV10 was off by 0.27 eV on average (31% of their mean size), and too low in 2. On the same structures the error was 0.26 eV (30%) in HSE06-D3(BJ), 0.28 eV (33%) in rev-vdW-DF2, 0.48 eV (56%) in RPBE. Of 5 differences over 0.3 eV between those cases, r²SCAN+rVV10 had the right sign in 3, and was off by 0.45 eV (55%) on average. One reference was measured in supercritical CO₂, and one is our slope through two measured rates. No barrier of a metal precursor, or on a nitride, was checked. As a rough test of energies, one molecule's ligand exchanges in r²SCAN+rVV10 released this share of a whole cycle's measured heat, which includes the film's condensation: 72% for Al₂O₃. These checks, and any counts of repeated searches, are from calculations in our DFT code, another code. On our DFT code's structures for 81 cases, VASP's barriers and energies differed from that code's by a mean 0.016 eV in r²SCAN+rVV10 (1.4% of their mean size), by 0.009 eV or less in HSE06-D3(BJ) and RPBE (under 1%), and by 0.031 eV in rev-vdW-DF2 (3%). In the 38 quickest of 64 cases that were repeated whole, r²SCAN+rVV10's values differed by a median 0.013 eV (1%). But three of those searches ended with another path or site, and had values up to fourfold, or 1.5 eV, apart.", "In 97 random steps of this kind, searched with one potential, a second search with twice the tries found a path more than 0.1 eV lower, or one with no barrier, in 16, where barriers averaged 0.9 eV. Three slower ones hadn't ended, and neither search can find a mechanism that wasn't among its routes.", "In our DFT code, a finer k-mesh moved barriers and reaction energies by under 0.01 eV on average (under 1%), and by 0.17 eV at most.", "Energies are electronic ones, extrapolated to no smearing, with no zero-point, thermal or entropy terms and no spin–orbit coupling. They hold for this slab and coverage, and the slab's size wasn't varied for this case."], "reacting_bonds": {"site_and_mechanism": "at an OH bonded to one Ga and one In, with that group's own hydrogen, from a start that also touches an O atom bonded to two Ga and one Zn", "bonds_to_form": ["H96–C111", "Al106–O82"], "bonds_to_break": ["O82–H96", "Al106–C111"], "pairs_that_the_search_drew_together": ["Al106–O69"]}, "outcome": "One saddle was found on the path.", "values": [{"quantity": "barrier", "definition": "The energy of the saddle less that of the path's start.", "eV": {"r²SCAN+rVV10": 0.83, "HSE06-D3(BJ)": 0.91, "rev-vdW-DF2": 0.74, "RPBE": 0.73}, "agreement": "The slab's 3 methods with dispersion span 0.17 eV, or 20% of r²SCAN+rVV10's value.", "zero_point_term_to_add_eV": {"r²SCAN+rVV10": -0.09}}, {"quantity": "saddle's energy from the gas", "definition": "The energy of the saddle less that of the reactants apart. It's negative where the saddle lies below the gas's level.", "eV": {"r²SCAN+rVV10": -2.2, "HSE06-D3(BJ)": -1.99, "rev-vdW-DF2": -1.92, "RPBE": -0.51}, "agreement": "The slab's 3 methods with dispersion agree on the sign, and span 0.28 eV, or 13% of r²SCAN+rVV10's value. RPBE, without dispersion, has the same sign as r²SCAN+rVV10."}, {"quantity": "reverse barrier", "definition": "The energy of the saddle less that of the path's end.", "eV": {"r²SCAN+rVV10": 1.78, "HSE06-D3(BJ)": 1.81, "rev-vdW-DF2": 1.73, "RPBE": 1.85}, "agreement": "The slab's 3 methods with dispersion span 0.08 eV, or 4% of r²SCAN+rVV10's value.", "zero_point_term_to_add_eV": {"r²SCAN+rVV10": -0.08}}, {"quantity": "adsorption energy", "definition": "The energy of the path's start less that of the reactants apart. It's negative where the gas binds. The value includes a change of the surface's own, in which O69–Ga81 parted. Places near the reacting sites were searched, and DFT also began from the lowest pose of a separate search over the whole face.", "eV": {"r²SCAN+rVV10": -3.03, "HSE06-D3(BJ)": -2.91, "rev-vdW-DF2": -2.66, "RPBE": -1.24}, "agreement": "The slab's 3 methods with dispersion agree on the sign, and span 0.37 eV, or 12% of r²SCAN+rVV10's value. RPBE, without dispersion, has the same sign as r²SCAN+rVV10."}, {"quantity": "reaction energy", "definition": "The energy of the products apart less that of the reactants apart. It's negative where the step releases energy. The surface after was relaxed from this path's end, and may not be in its lowest form.", "eV": {"r²SCAN+rVV10": -3.81, "HSE06-D3(BJ)": -3.64, "rev-vdW-DF2": -3.52, "RPBE": -2.51}, "agreement": "The slab's 3 methods with dispersion agree on the sign, and span 0.29 eV, or 8% of r²SCAN+rVV10's value. RPBE, without dispersion, has the same sign as r²SCAN+rVV10."}, {"quantity": "reaction energy before anything leaves", "definition": "The energy of the path's end less that of the reactants apart.", "eV": {"r²SCAN+rVV10": -3.98, "HSE06-D3(BJ)": -3.81, "rev-vdW-DF2": -3.65, "RPBE": -2.37}, "agreement": "The slab's 3 methods with dispersion agree on the sign, and span 0.33 eV, or 8% of r²SCAN+rVV10's value. RPBE, without dispersion, has the same sign as r²SCAN+rVV10."}, {"quantity": "desorption energy of what leaves", "definition": "The energy of the products apart less that of the path's end. It includes the surface's relaxation afterwards, and no barrier to it was searched for.", "eV": {"r²SCAN+rVV10": 0.17, "HSE06-D3(BJ)": 0.17, "rev-vdW-DF2": 0.14, "RPBE": -0.14}, "agreement": "The slab's 3 methods with dispersion agree on the sign, and span 0.03 eV, or 18% of r²SCAN+rVV10's value. RPBE, without dispersion, has the opposite sign to r²SCAN+rVV10.", "zero_point_term_to_add_eV": {"r²SCAN+rVV10": -0.03}}], "rate_constants": {"about": "log₁₀ of rates in s⁻¹ over one saddle at one site, by harmonic transition-state theory. Each takes its method's energies, and r²SCAN+rVV10's quantum vibrations of the atoms that the zero-point terms cover, with those under 50 cm⁻¹ raised to that. The spread is that of the methods with dispersion. It isn't the whole error, since tunnelling, other paths, anharmonic motion and the other atoms' entropy are left out. None is given where a barrier is too low for the theory, or from a molecule that the method binds by under 3kT. They haven't been checked against measurements, and aren't rates of growth or etching.", "tables": [{"of": "From the path's start over the saddle. The molecule can desorb instead, so this doesn't rank gases by how readily they react.", "rates": [{"celsius": 100, "log10_per_second": {"r²SCAN+rVV10": 2.9, "HSE06-D3(BJ)": 1.8, "rev-vdW-DF2": 4.2, "RPBE": 4.3}, "spread_in_decades": 2.4}, {"celsius": 200, "log10_per_second": {"r²SCAN+rVV10": 5.1, "HSE06-D3(BJ)": 4.2, "rev-vdW-DF2": 6.1, "RPBE": 6.2}, "spread_in_decades": 1.9}, {"celsius": 300, "log10_per_second": {"r²SCAN+rVV10": 6.5, "HSE06-D3(BJ)": 5.8, "rev-vdW-DF2": 7.4, "RPBE": 7.4}, "spread_in_decades": 1.6}, {"celsius": 400, "log10_per_second": {"r²SCAN+rVV10": 7.5, "HSE06-D3(BJ)": 6.9, "rev-vdW-DF2": 8.2, "RPBE": 8.3}, "spread_in_decades": 1.3}]}, {"of": "Backwards from the path's end over the saddle. The molecule can desorb instead, so this doesn't rank gases by how readily they react.", "rates": [{"celsius": 100, "log10_per_second": {"r²SCAN+rVV10": -12.0, "HSE06-D3(BJ)": -12.5, "rev-vdW-DF2": -11.3, "RPBE": null}, "spread_in_decades": 1.2}, {"celsius": 200, "log10_per_second": {"r²SCAN+rVV10": -7.2, "HSE06-D3(BJ)": -7.6, "rev-vdW-DF2": null, "RPBE": null}}]}]}, "notes": ["Al106–C111 parted between intermediate 1 and the path's end, along a rough scan that rose by 0.01 eV at most and stayed below the highest saddle.", "Where two minima follow each other on the path, the saddle between them wasn't located. They can differ in conformation or in bonding.", "A separate search over sites and conformers found no product of this equation alone that lies more than 0.05 eV below this path's.", "HSE06-D3(BJ)'s exact exchange is on VASP's coarser grid (PRECFOCK = Fast). "], "states": {"about": "All of these are r²SCAN+rVV10's, unless a key names another method. An atom's number is its place in the cell, and a bonded neighbour is any atom within about 1.3 times the sum of the covalent radii, which at a saddle can be a mere contact. Energies count from the surface before the step, with any arriving gas far away. An imaginary wavenumber is from DFT's curvature along a direction that the optimiser's model gave, so its size is roughly a lower limit. Stiff vibrations are the harmonic ones above 1300 cm⁻¹, of the atoms around the reacting bonds alone. A slab's gap and edges are those of the whole thin slab at its k-points, surface states and underside included, so they aren't the material's own. Where a molecule has no bound empty level, its LUMO is a state of its box. The dipole is the whole cell's, and is positive where its positive end is on top. Bader's charges are from VASP's smooth valence density, in basins that critic2 found, and in tests lay up to 0.23 e from those of our DFT code (about 6% of Si's, and 10% of H's). ", "in_order": [{"state": "the surface before the step", "is": "a minimum", "lengths_Å": {"O82–H96": 0.96}, "stiff_vibrations_per_cm": [3811], "bonded_neighbours_Å": {"O69": "Zn73 1.88, Ga81 1.91, Ga84 1.94", "O82": "H96 0.96, Ga84 1.95, In63 2.11", "H96": "O82 0.96"}, "bader_charges_e": {"O69": -1.25, "O82": -1.3, "H96": 0.66}, "gap_eV": {"r²SCAN+rVV10": 1.87, "HSE06-D3(BJ)": 3.01}, "band_edges_from_the_vacuum_eV": {"r²SCAN+rVV10": {"highest_filled": -5.86, "lowest_empty": -3.99}, "HSE06-D3(BJ)": {"highest_filled": -6.69, "lowest_empty": -3.68}}, "dipole_e_Å": -0.34}, {"state": "the arriving gas", "is": "a molecule of AlC₅H₁₃O", "lengths_Å": {"Al106–C111": 1.95}, "bonded_neighbours_Å": {"Al106": "O118 1.70, C107 1.94, C111 1.95", "C111": "H112 1.09, H113 1.10, H114 1.10, Al106 1.95"}, "bader_charges_e": {"Al106": 2.29, "C111": -0.67}, "homo_lumo_gap_eV": {"r²SCAN+rVV10": 5.95, "HSE06-D3(BJ)": 6.39}}, {"state": "the path's start", "is": "a minimum", "energy_eV": -3.03, "lengths_Å": {"H96–C111": 2.07, "Al106–O82": 3.37, "O82–H96": 0.97, "Al106–C111": 1.99, "Al106–O69": 1.78}, "bonded_neighbours_Å": {"O69": "Al106 1.78, Zn73 1.90, Ga84 1.93", "O82": "H96 0.97, Ga84 1.95, In63 2.09", "H96": "O82 0.97", "Al106": "O69 1.78, O118 1.85, C107 1.97, C111 1.99", "C111": "H112 1.10, H114 1.10, H113 1.10, Al106 1.99"}, "bader_charges_e": {"O69": -1.42, "O82": -1.31, "H96": 0.66, "Al106": 2.38, "C111": -0.65, "sum over the atoms from the gas": 0.13}, "gap_eV": {"r²SCAN+rVV10": 1.81, "HSE06-D3(BJ)": 2.88}, "dipole_e_Å": -0.44, "other_bonds_since_the_reactants": "Ga81–O118 formed, and O69–Ga81 parted"}, {"state": "the saddle", "is": "a saddle", "energy_eV": -2.2, "lengths_Å": {"H96–C111": 1.24, "Al106–O82": 3.1, "O82–H96": 1.45, "Al106–C111": 2.2, "Al106–O69": 1.72}, "angles_deg": {"O82–H96–C111": 163, "Al106–C111–H96": 69, "H96–O82–Al106": 36, "C111–Al106–O82": 57}, "imaginary_wavenumber_per_cm": 444, "bonded_neighbours_Å": {"O69": "Al106 1.72, Zn73 1.90, Ga84 1.98", "O82": "Ga84 1.87, In63 2.03", "H96": "C111 1.24", "Al106": "O69 1.72, O118 1.81, C107 1.94, C111 2.20", "C111": "H112 1.09, H113 1.09, H114 1.10, H96 1.24, Al106 2.20"}, "bader_charges_e": {"O69": -1.44, "O82": -1.24, "H96": 0.35, "Al106": 2.39, "C111": -0.48}, "gap_eV": {"r²SCAN+rVV10": 1.8, "HSE06-D3(BJ)": 2.92}, "dipole_e_Å": -0.02, "other_bonds_since_the_reactants": "Ga81–O118 formed, and O69–Ga81 parted"}, {"state": "intermediate 1", "is": "a minimum", "energy_eV": -2.24, "lengths_Å": {"H96–C111": 1.14, "Al106–O82": 3.21, "O82–H96": 1.78, "Al106–C111": 2.4, "Al106–O69": 1.71}, "other_bonds_since_the_reactants": "Ga81–O118 formed, and O69–Ga81 parted"}, {"state": "the path's end", "is": "a minimum", "energy_eV": -3.98, "lengths_Å": {"H96–C111": 1.09, "Al106–O82": 1.78, "O82–H96": 2.77, "Al106–C111": 4.04, "Al106–O69": 1.76}, "bonded_neighbours_Å": {"O69": "Al106 1.76, Zn73 1.88, Ga84 1.97", "O82": "Al106 1.78, Ga84 1.98, In63 2.09", "H96": "C111 1.09", "Al106": "O69 1.76, O82 1.78, O118 1.86, C107 1.94", "C111": "H112 1.09, H113 1.09, H114 1.09, H96 1.09"}, "bader_charges_e": {"O69": -1.43, "O82": -1.43, "H96": -0.01, "Al106": 2.41, "C111": 0.02}, "gap_eV": {"r²SCAN+rVV10": 1.81, "HSE06-D3(BJ)": 2.94}, "dipole_e_Å": -0.31, "other_bonds_since_the_reactants": "Ga81–O118 formed, and O69–Ga81 parted"}, {"state": "the surface after the step", "is": "a minimum", "lengths_Å": {"Al106–O82": 1.78, "Al106–O69": 1.76}, "stiff_vibrations_per_cm": [1440, 1445, 3006, 3080, 3085], "bonded_neighbours_Å": {"O69": "Al106 1.76, Zn73 1.88, Ga84 1.97", "O82": "Al106 1.78, Ga84 1.98, In63 2.09", "Al106": "O69 1.76, O82 1.78, O118 1.86, C107 1.94"}, "bader_charges_e": {"O69": -1.43, "O82": -1.43, "Al106": 2.41}, "gap_eV": {"r²SCAN+rVV10": 1.81, "HSE06-D3(BJ)": 2.94}, "band_edges_from_the_vacuum_eV": {"r²SCAN+rVV10": {"highest_filled": -5.75, "lowest_empty": -3.94}, "HSE06-D3(BJ)": {"highest_filled": -6.57, "lowest_empty": -3.63}}, "dipole_e_Å": -0.32, "other_bonds_since_the_reactants": "Ga81–O118 formed, and O69–Ga81 parted"}, {"state": "the leaving gas", "is": "a molecule of CH₄", "lengths_Å": {"H96–C111": 1.09}, "bonded_neighbours_Å": {"H96": "C111 1.09", "C111": "H96 1.09, H112 1.09, H113 1.09, H114 1.09"}, "bader_charges_e": {"H96": 0.0, "C111": 0.06}, "homo_lumo_gap_eV": {"r²SCAN+rVV10": 9.67, "HSE06-D3(BJ)": 10.15}}]}, "structures": {"about": "Positions in Å of the reacting groups and the atoms that hold them, with the vacuum along +z. The slab is periodic in its plane, so two bonded atoms may be printed a cell apart. The minima and saddles are r²SCAN+rVV10's.", "the path's start": "In63 12.38 2.54 16.10; O69 10.53 6.68 17.14; Zn73 10.11 8.35 16.34; Ga81 7.77 6.14 16.30; O82 11.83 4.24 17.18; Ga84 11.00 5.35 15.81; H96 11.42 4.27 18.06; Al106 9.78 6.41 18.74; C107 9.62 8.05 19.82; H108 9.48 7.81 20.88; H109 8.74 8.65 19.53; H110 10.50 8.71 19.76; C111 10.40 4.83 19.77; H112 11.47 4.83 20.03; H113 10.16 3.83 19.38; H114 9.89 4.88 20.74; C115 6.65 4.18 18.89; C116 7.05 5.62 19.13; C117 5.90 6.60 19.09; O118 8.07 6.00 18.16; H119 5.92 3.86 19.65; H120 7.52 3.52 18.95; H121 6.19 4.07 17.91; H122 7.55 5.70 20.11; H123 6.25 7.62 19.22; H124 5.38 6.54 18.13; H125 5.19 6.37 19.88", "the saddle": "In63 12.28 2.56 16.17; O69 10.58 6.70 17.11; Zn73 10.11 8.35 16.30; Ga81 7.78 6.15 16.26; O82 11.66 4.20 17.19; Ga84 11.05 5.29 15.80; H96 10.92 4.46 18.40; Al106 9.88 6.28 18.63; C107 10.09 7.47 20.15; H108 9.62 7.11 21.07; H109 9.66 8.46 19.93; H110 11.15 7.64 20.37; C111 10.49 4.38 19.56; H112 11.22 4.73 20.29; H113 10.53 3.29 19.52; H114 9.48 4.58 19.95; C115 6.61 4.24 18.91; C116 7.12 5.65 19.15; C117 6.04 6.71 19.12; O118 8.15 5.96 18.17; H119 5.88 3.96 19.67; H120 7.44 3.52 18.94; H121 6.13 4.18 17.93; H122 7.62 5.69 20.13; H123 6.46 7.70 19.26; H124 5.51 6.69 18.16; H125 5.31 6.52 19.91", "the path's end": "In63 12.19 2.65 16.16; O69 10.67 6.74 16.96; Zn73 10.11 8.45 16.45; Ga81 7.97 6.14 16.50; O82 11.33 4.28 17.15; Ga84 10.98 5.40 15.55; H96 10.49 2.40 19.01; Al106 10.56 5.49 18.21; C107 11.17 5.66 20.05; H108 11.08 4.73 20.61; H109 10.61 6.43 20.60; H110 12.23 5.95 20.08; C111 10.60 1.84 19.94; H112 11.62 1.96 20.31; H113 10.40 0.79 19.76; H114 9.90 2.23 20.68; C115 7.49 3.34 18.39; C116 7.92 4.62 19.07; C117 6.76 5.43 19.61; O118 8.70 5.44 18.15; H119 7.01 2.67 19.10; H120 8.36 2.82 17.97; H121 6.79 3.55 17.58; H122 8.61 4.39 19.90; H123 7.12 6.34 20.10; H124 6.08 5.71 18.80; H125 6.20 4.84 20.34"}, "run_times": ["search for the step's paths with the learned potential PET-MAD and D3(BJ) (125 atoms): 5,387 s on 16 vCPUs (AMD EPYC).", "first guesses at the step's saddles with the learned potential PET-MAD and D3(BJ) (125 atoms): 575 s on 16 vCPUs (AMD EPYC).", "searches for saddles and their ends with a learned potential, and not DFT, 3 runs (125 atoms): 43 to 358 s each on one shared H100.", "turning groups about their bonds, with no energies: 4 s on 4 vCPUs (AMD EPYC).", "relaxations with a learned potential, and not DFT, 2 runs (120 to 125 atoms): 44 to 61 s each on one shared H100.", "checks of the proposed structures with the learned potential PET-MAD and D3(BJ), 2 runs (125 atoms): 66 to 272 s each on 8 vCPUs (AMD EPYC).", "r²SCAN+rVV10 relaxation in VASP, with the learned potential PET-MAD choosing the steps, 11 runs (105 to 125 atoms): 822 to 2,320 s each on 32 vCPUs (AMD EPYC, Intel Xeon).", "r²SCAN+rVV10 single point in VASP, after a rough start in RPBE, 15 runs (105 to 125 atoms): 550 to 1,110 s each on 32 vCPUs (AMD EPYC, Intel Xeon).", "r²SCAN+rVV10 relaxation of a molecule in VASP, with the learned potential PET-MAD choosing the steps, 3 runs (5 to 20 atoms): 74 to 2,907 s each on 8 vCPUs (AMD EPYC).", "r²SCAN+rVV10 single point of a molecule in VASP, after a rough start in RPBE, 3 runs (5 to 20 atoms): 78 to 180 s each on 8 vCPUs (AMD EPYC).", "r²SCAN+rVV10 search for saddles and their ends in VASP, with the learned potential PET-MAD choosing the steps (125 atoms): 22,756 s on 32 vCPUs (AMD EPYC).", "search for the lowest product with the learned potential PET-MAD and D3(BJ) (125 atoms): 1,095 s on 16 vCPUs (AMD EPYC).", "rev-vdW-DF2 single point of a molecule in VASP, after a rough start in RPBE, 2 runs (5 to 20 atoms): 94 to 233 s each on 8 vCPUs (AMD EPYC, Intel Xeon).", "RPBE single point of a molecule in VASP, after a rough start in RPBE, 2 runs (5 to 20 atoms): 55 to 68 s each on 8 vCPUs (AMD EPYC, Intel Xeon).", "HSE06-D3(BJ) single point of a molecule in VASP, after a rough start in RPBE, 2 runs (5 to 20 atoms): 42 to 199 s each on 8 vCPUs (AMD EPYC, Intel Xeon).", "rev-vdW-DF2 single point in VASP, after a rough start in RPBE, 5 runs (105 to 125 atoms): 505 to 749 s each on 16 vCPUs (AMD EPYC, Intel Xeon).", "RPBE single point in VASP, after a rough start in RPBE, 5 runs (105 to 125 atoms): 426 to 660 s each on 16 vCPUs (AMD EPYC, Intel Xeon).", "HSE06-D3(BJ) single point in VASP, after a rough start in RPBE, 5 runs (105 to 125 atoms): 1,121 to 1,734 s each on 32 vCPUs (AMD EPYC, Intel Xeon).", "r²SCAN+rVV10 force constants by finite differences in VASP, 5 runs (105 to 125 atoms): 10,166 to 20,960 s each on 32 vCPUs (AMD EPYC, Intel Xeon).", "r²SCAN+rVV10 force constants by finite differences in VASP, 2 runs (5 to 20 atoms): 1,302 to 3,927 s each on 8 vCPUs (AMD EPYC)."]}